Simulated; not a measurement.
{"formula": "Y3RhIr2Zn2In", "space_group": "Amm2", "property": "relaxed structure and formation energy", "method": {"name": "r²SCAN", "program": "our DFT code", "known_error": "On alloys and other crystals with few anions or none in our tests, it missed measured formation enthalpies by 0.05 eV per atom and volumes by 1.5% on average. Its competing phases and elements may have used any of our builds. Put on one zero, their energies agreed within 0.13 meV per atom in nine of ten, but about one magnetic run in fifty ended in another state."}, "notes": ["A learned potential took the relaxation's first steps, and DFT finished it. No distortion of lower symmetry was looked for, except any that an order of spins or orbitals brings, so the crystal may be unstable against one.", "The values with spin–orbit coupling rest on a further run, with no atom moved. All the others leave it out. In our tests on six compounds, our DFT code and VASP differed by 0.01 eV per atom on average in the coupling's effect on the formation energy.", "The hull is built from a list of measured and predicted phases of these elements, in the same method. Most of those were relaxed by a learned potential and then loosely by DFT, which in a few left the potential's cell as it was.", "In our tests the cohesive energies of 22 transition metals missed by 0.4 eV per atom on average, and a compound carries its elements' errors in proportion.", "The states at the Fermi level are averaged over about 0.1 eV.", "A label such as Y1 counts that element's sites, in the structure's order.", "Our list of phases has no other structure of this formula, so none was compared."], "values": {"formation_energy_eV_per_atom": -0.755, "energy_above_hull_meV_per_atom": 25, "cohesive_energy_eV_per_atom": 4.91, "band_gap_eV": 0.0, "states_at_fermi_level_per_eV_per_atom": 0.59, "unenhanced_sommerfeld_coefficient_mJ_per_K2_per_mol_of_atoms": 1.39, "density_g_per_cm3": 9.39, "volume_Å3_per_atom": 19.64, "magnetic_order": "none", "formation_energy_with_spin_orbit_eV_per_atom": -0.741, "band_gap_with_spin_orbit_eV": 0.0, "states_at_fermi_level_with_spin_orbit_per_eV_per_atom": 0.59, "dimensions_of_bonding": 3, "is_polar": true, "nearest_neighbours_Å": {"Rh–Zn": 2.65, "Rh–In": 2.69, "Ir–Zn": 2.73, "Y–Rh": 2.8, "Y–Ir": 2.88}, "neighbours": {"Y1": "1 Rh at 2.80 Å, 4 Ir at 2.96 Å, 4 Zn at 3.20 Å and 2 In at 3.23 Å", "Y2": "4 Ir (2 at 2.88 and 2 at 2.95 Å), 1 Rh at 3.05 Å, 4 Zn (2 at 3.09 and 2 at 3.24 Å) and 2 In at 3.28 Å", "Rh": "4 Zn at 2.65 Å, 2 In at 2.69 Å and 3 Y (1 at 2.80 and 2 at 3.05 Å)", "Ir": "2 Zn at 2.73 and 2.75 Å, 1 In at 2.82 Å and 6 Y (2 at 2.88, 2 at 2.95 and 2 at 2.96 Å)", "Zn": "2 Rh at 2.65 Å, 2 Ir at 2.73 and 2.75 Å, 6 Y (2 at 3.09, 2 at 3.20 and 2 at 3.24 Å), 1 In at 3.12 Å and 1 Zn at 3.20 Å", "In": "2 Rh at 2.69 Å, 2 Ir at 2.82 Å, 2 Zn at 3.12 Å and 6 Y (2 at 3.23 and 4 at 3.28 Å)"}, "shortest_distances_of_other_pairs_Å": {"Y–Y": 3.74, "Rh–Rh": 3.89, "Ir–Ir": 3.89, "In–In": 3.89}, "lowest_mixture_of_other_formulas": [{"formula": "YIrZn", "space_group": "Pnma", "share_of_atoms": 0.667, "formation_energy_eV_per_atom": -0.75, "structure_is_by_analogy": true}, {"formula": "YRhIn", "space_group": "Pnma", "share_of_atoms": 0.333, "formation_energy_eV_per_atom": -0.839, "structure_is_by_analogy": true}], "energy_above_that_mixture_meV_per_atom": 25}, "structure": {"cell": {"a": 3.886, "b": 12.571, "c": 7.236}, "sites": [["Y", "2a", 0, 0, 0], ["Y", "4d", 0, 0.2084, 0.3983], ["Rh", "2a", 0, 0, 0.6135], ["Ir", "4e", 0.5, 0.1682, 0.1002], ["Zn", "4e", 0.5, 0.1272, 0.7276], ["In", "2b", 0.5, 0, 0.3573]], "relaxed_in": "r²SCAN", "before_relaxation": {"source": "a calculated one from the Open Quantum Materials Database", "space_group": "Amm2", "cell": {"a": 3.926, "b": 12.616, "c": 7.284}, "sites": [["Y", "2a", 0, 0, 0], ["Y", "4d", 0, 0.2079, 0.3948], ["Rh", "2a", 0, 0, 0.6097], ["Ir", "4e", 0.5, 0.1689, 0.0967], ["Zn", "4e", 0.5, 0.126, 0.7268], ["In", "2b", 0.5, 0, 0.3533]]}}, "notes_on_the_results": {"notes": ["The formation energy is relative to hcp Y (ferromagnetic in r²SCAN, unlike the real metal; the moments lower that metal by about 40 meV per Y atom), fcc Rh, fcc Ir, hcp Zn and tetragonal In.", "No lower state came from starting with parallel spins."]}, "run_times": {"relaxation_and_ground_state": ["The learned potential PET-MAD, first guess at the structure, which DFT may not use (9 atoms): 11 s on 4 vCPUs (Intel Xeon).", "Our DFT code, r²SCAN single point, 5 runs (9 atoms): from 12 s (180 k-points, light settings) to 60 s (180 k-points, spin-polarised, light settings) on 4 vCPUs, summing to 2.4 min.", "Our DFT code, r²SCAN relaxation (9 atoms, 224 k-points, 5 steps): 14 s on 16 vCPUs (AMD EPYC).", "Our DFT code, r²SCAN single point with band energies (9 atoms, 240 k-points, bands at 226 k-points): 18 s on 16 vCPUs (AMD EPYC).", "Our DFT code, r²SCAN single point with density of states (9 atoms, 128 k-points, 1,024-point k-mesh for the density of states): 13 s on 16 vCPUs (AMD EPYC).", "Our DFT code, r²SCAN+SOC single point with density of states (9 atoms, 128 k-points, 1,024-point k-mesh for the density of states): 2.0 min on 16 vCPUs (Intel Xeon).", "Together these used 54 vCPU-minutes."]}}